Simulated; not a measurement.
{"formula": "LaPdCuSi2", "space_group": "I-4m2", "property": "relaxed structure and formation energy", "method": {"name": "r²SCAN", "program": "dft", "known_error": "On alloys and other crystals with few anions or none in our tests, it missed measured formation enthalpies by 0.05 eV per atom and volumes by 1.5% on average. Its competing phases and elements may have used any of our builds. Put on one zero, their energies agreed within 0.13 meV per atom in nine of ten, but about one magnetic run in fifty ended in another state."}, "notes": ["A learned potential took the relaxation's first steps, and DFT finished it. No distortion of lower symmetry was looked for, except any that an order of spins or orbitals brings, so the crystal may be unstable against one.", "The hull is built from a list of measured and predicted phases of these elements, in the same method. Most of those were relaxed by a learned potential and then loosely by DFT, which in a few left the potential's cell as it was.", "In our tests the cohesive energies of 22 transition metals missed by 0.4 eV per atom on average, and a compound carries its elements' errors in proportion.", "The states at the Fermi level are averaged over about 0.1 eV.", "The formation energy is relative to double hcp La, fcc Pd (ferromagnetic in r²SCAN, unlike the real metal; the moments lower that metal by about 10 meV per Pd atom), fcc Cu and diamond Si.", "Our list of phases has no other structure of this formula, so none was compared."], "values": {"formation_energy_eV_per_atom": -0.787, "energy_above_hull_meV_per_atom": 0, "cohesive_energy_eV_per_atom": 5.04, "band_gap_eV": 0.0, "states_at_fermi_level_per_eV_per_atom": 0.36, "unenhanced_sommerfeld_coefficient_mJ_per_K2_per_mol_of_atoms": 0.84, "density_g_per_cm3": 6.84, "volume_Å3_per_atom": 17.73, "magnetic_order": "none", "dimensions_of_bonding": 3, "is_polar": false, "nearest_neighbours_Å": {"Si–Si": 2.43, "Cu–Si": 2.46, "Pd–Si": 2.46, "La–Si": 3.23}, "neighbours": {"La": "8 Si at 3.23 Å, 4 Pd at 3.26 Å and 4 Cu at 3.26 Å [2 more Si at 3.75 Å]", "Pd": "4 Si at 2.46 Å, 4 Cu at 2.99 Å and 4 La at 3.26 Å", "Cu": "4 Si at 2.46 Å, 4 Pd at 2.99 Å and 4 La at 3.26 Å", "Si": "1 Si at 2.43 Å, 2 Pd at 2.46 Å, 2 Cu at 2.46 Å and 4 La at 3.23 Å [1 more La at 3.75 Å]"}, "lowest_mixture_of_other_formulas": [{"formula": "LaCu2Si2", "space_group": "I4/mmm", "share_of_atoms": 0.5, "formation_energy_eV_per_atom": -0.615, "structure_is_from": "the Materials Project"}, {"formula": "LaPd2Si2", "space_group": "I4/mmm", "share_of_atoms": 0.5, "formation_energy_eV_per_atom": -0.958, "structure_is_from": "the Materials Project"}], "energy_above_that_mixture_meV_per_atom": 0}, "structure": {"cell": {"a": 4.225, "c": 9.932}, "sites": [["La", "2a", 0, 0, 0], ["Pd", "2c", 0, 0.5, 0.25], ["Cu", "2d", 0, 0.5, 0.75], ["Si", "4e", 0, 0, 0.3777]], "relaxed_in": "r²SCAN", "before_relaxation": {"source": "a calculated one, made by putting other elements into a structure from the Materials Project or the Crystallography Open Database and relaxing it with the learned potential PET-OMat", "space_group": "I-4m2", "cell": {"a": 4.205, "c": 10.097}, "sites": [["La", "2a", 0, 0, 0], ["Pd", "2c", 0, 0.5, 0.25], ["Cu", "2d", 0, 0.5, 0.75], ["Si", "4e", 0, 0, 0.3801]]}}, "notes_on_the_results": {"notes": ["The relaxed crystal is itself among the listed phases, one built by analogy with a form of CePdCuSi₂.", "No lower state came from starting with parallel spins."]}, "run_times": {"relaxation_and_ground_state": ["The learned potential PET-MAD, first guess at the structure, which DFT may not use (5 atoms): 14 s on 4 vCPUs (AMD EPYC).", "r²SCAN single point, 5 runs (5 atoms): from 5 s (400 k-points, light settings) to 16 s (128 k-points, spin-polarised) on 4 vCPUs, summing to 49 s.", "r²SCAN relaxation, 2 runs (5 atoms, 5 steps): 33 s (512 k-points) and 37 s (972 k-points) on 4 vCPUs (Intel Xeon).", "r²SCAN single point with band energies (5 atoms, 512 k-points, bands at 210 k-points): 17 s on 4 vCPUs (Intel Xeon 6975P-C).", "Together these used 10 vCPU-minutes."]}}